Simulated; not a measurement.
{"formula": "Nb4AuIn", "space_group": "Cmmm", "property": "electron–phonon coupling and superconductivity", "method": {"name": "Harmonic phonons and their coupling to the electrons by linear response in r²SCAN, without spin–orbit coupling, and then the isotropic Eliashberg equations, with an assumed μ* of 0.13, the conventional value (arXiv:cond-mat/9604124), which we take at the phonons' root mean square energy", "program": "dft", "known_error": "In our tests on 39 superconductors it gave 0.3 to 5.5 times the measured transition temperature, and typically 1.3 times, on 20 its λ was typically 1.5 times the value inferred from experiment, and a few metals that hardly superconduct, or don't, got transitions of up to 12 K."}, "notes": ["The mesh of phonons stands for a supercell 11 Å wide. The electrons' smearing of 0.4 eV, with which the phonons were calculated, can hide a weak charge-density wave. For the sums over the Fermi surface, the phonons and their coupling were interpolated onto a much denser mesh.", "Spin–orbit coupling is left out, which may matter with Au.", "Our own script gets the gap at 0 K, which is Δ and not 2Δ, from the isotropic transition by Mitrović's fit, the coherence length from that gap, and the penetration depth from λ and the plasma energy, as means over directions for a crystal without defects."], "caution": "Some of these results are doubtful; see the notes after them.", "structure": {"cell": {"a": 3.527, "b": 14.024, "c": 4.454}, "sites": [["Nb", "4i", 0, 0.3316, 0], ["Nb", "4j", 0, 0.1701, 0.5], ["Au", "2a", 0, 0, 0], ["In", "2c", 0.5, 0, 0.5]], "relaxed_in": "r²SCAN", "starting_structure": "a calculated one from the Alexandria database"}, "values": {"electron_phonon_coupling_lambda": 0.45, "lambda_by_the_element_that_moves": {"Nb": 0.32, "Au": 0.06, "In": 0.07}, "three_lowest_branches_share_of_lambda_percent": 13, "most_strongly_coupled_share_of_the_zone_that_gives_half_of_lambda_percent": 43, "superconducting_temperature_K": 0.69, "superconducting_temperature_at_other_mu_star_K": {"0.10": 1.4, "0.16": 0.29}, "superconducting_temperature_anisotropic_K": 0.81, "superconducting_temperature_by_mcmillans_formula_K": 0.79, "superconducting_temperature_by_allen_and_dynes_formula_K": 0.81, "superconducting_gap_meV": 0.1, "london_penetration_depth_nm": 47, "coherence_length_nm": 780, "sommerfeld_coefficient_with_phonon_enhancement_mJ_per_K2_per_mol_of_formula_units": 12, "states_of_both_spins_at_fermi_level_per_eV_per_atom": 0.56, "plasma_energy_eV": 5.1, "root_mean_square_fermi_speed_1e6_m_per_s": 0.56, "coupling_weighted_logarithmic_mean_phonon_energy_meV": 17, "coupling_weighted_root_mean_square_phonon_energy_meV": 19, "lambda_times_mean_square_phonon_energy_meV2": 170, "phonon_energy_below_which_half_of_lambda_lies_meV": 19, "highest_phonon_energy_meV": 30}, "ground_state": {"method": "r²SCAN", "program": "dft", "energy_above_hull_meV_per_atom": 0, "magnetic_order": "none"}, "notes_on_the_results": {"notes": ["The anisotropic transition temperature is from equations that let the gap vary over the Fermi surface, and follow the density of states away from the Fermi level. At a quarter of that temperature, the middle 90% of the states at the Fermi level have gaps of 0.077 to 0.159 meV, a spread of 73% of their mean. With a transition under 1 K, that spread is unsure, and isn't among the values.", "With an eighth of the points on the mesh for the Fermi surface, λ comes out within 1%, and the transition within 0.1 K. The full mesh's density of states is within 3% of the converged one. The phonons' own mesh wasn't refined. The phonons were calculated directly at none of the wavevectors that would double the primitive cell, so an instability there could be missed."]}, "run_times": {"this_property": ["r²SCAN single point, 2 runs (6 atoms): 7 s (80 k-points) and 23 s (900 k-points) on 4 vCPUs (Intel Xeon).", "r²SCAN relaxation (6 atoms, 450 k-points, 2 steps): 8 s on 16 vCPUs (Intel Xeon).", "r²SCAN DFPT electron–phonon coupling with its ground state, Boltzmann resistivity and Eliashberg equations (6 atoms, 405 k-points, 15-point q-mesh, 7,680-point fine k- and q-mesh): 20 min on 60 vCPUs (Intel Xeon).", "Together these used 20 vCPU-hours."]}}